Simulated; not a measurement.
{"material": "amorphous Sb₂₄S₂₈Te₂₆Se₂₂", "nominal_atomic_percent": {"S": 28.0, "Sb": 24.0, "Se": 22.0, "Te": 26.0}, "how_its_cells_were_made": "A learned potential (a NEP) cooled 6 melts of about 100 atoms (starting temperature 1200 K) at 0.7 K/ps, under 0.3 GPa, and another, PET-MAD, annealed them. VASP, in r²SCAN+rVV10 without spin, then relaxed each glass's atoms and volume at 0 K. The melts were cooled under a load, which was chosen to bring six trial glasses near their measured densities. So fast a quench leaves more disorder than a real glass has, and the composition may really crystallise or unmix.", "cell": "Number 2 of 6. One cell's values scatter about the glass's.", "atoms_in_the_cell": {"S": 28, "Sb": 24, "Se": 22, "Te": 26}, "structure": {"method": "A learned potential's quench, last relaxed in r²SCAN+rVV10 by our DFT code.", "cubic_cell_side_angstrom": 14.488, "positions_angstrom": {"S": [[9.08, 5.59, 6.43], [2.08, 12.16, 7.81], [6.44, 3.84, 8.28], [8.32, 2.12, 5.86], [6.12, 1.45, 10.68], [10.61, 10.71, 3.46], [12.63, 0.77, 10.25], [2.66, 6.94, 9.04], [11.23, 11.87, 7.04], [5.21, 14.14, 7.32], [5.17, 9.4, 8.56], [11.25, 8.43, 6.16], [14.03, 14.35, 13.77], [2.19, 9.07, 5.98], [11.87, 5.34, 4.33], [1.85, 1.23, 11.05], [13.96, 11.43, 5.41], [0.84, 5.45, 0.46], [7.97, 7.46, 9.14], [4.12, 4.23, 10.99], [11.56, 12.36, 12.25], [8.46, 13.4, 11.38], [4.21, 5.84, 0.09], [13.06, 2.24, 4.05], [0.36, 3.21, 4.38], [11.3, 1.85, 1.06], [14.25, 6.11, 6.8], [13.21, 3.24, 12.81]], "Sb": [[9.06, 5.29, 9.16], [8.09, 13.2, 13.76], [6.14, 4.38, 5.87], [6.72, 13.92, 9.47], [14.26, 5.75, 4.07], [7.97, 7.88, 6.5], [13.71, 1.23, 1.4], [11.0, 8.26, 3.67], [8.14, 10.68, 3.61], [11.37, 4.05, 14.26], [12.26, 3.23, 10.46], [2.63, 9.28, 8.48], [4.51, 2.58, 9.2], [11.65, 6.06, 6.74], [13.6, 11.81, 7.82], [9.05, 6.9, 13.94], [11.96, 0.34, 12.61], [13.34, 14.32, 5.0], [2.96, 4.27, 1.51], [1.98, 11.45, 5.36], [6.81, 10.27, 11.5], [2.12, 3.41, 12.24], [14.45, 3.66, 7.35], [5.15, 7.08, 9.43]], "Se": [[1.48, 0.12, 5.02], [13.86, 9.24, 8.43], [12.77, 7.95, 1.02], [14.47, 7.4, 11.45], [0.12, 4.18, 9.93], [5.66, 3.33, 2.57], [9.33, 9.55, 11.8], [7.89, 11.25, 6.2], [5.1, 12.29, 4.23], [11.44, 6.5, 9.33], [13.59, 4.61, 1.51], [11.38, 6.47, 13.0], [11.9, 3.29, 7.33], [6.5, 11.16, 13.95], [5.51, 6.88, 6.28], [12.98, 13.48, 2.59], [8.03, 8.04, 3.69], [9.37, 5.13, 1.33], [6.2, 0.63, 13.95], [5.51, 8.05, 12.06], [13.67, 8.62, 3.17], [3.23, 2.28, 14.35]], "Te": [[3.33, 9.66, 1.27], [4.28, 12.6, 10.42], [9.02, 0.37, 7.61], [1.6, 0.08, 7.55], [8.62, 13.86, 2.78], [6.89, 13.64, 5.7], [4.02, 8.05, 3.49], [2.9, 9.95, 11.92], [9.7, 9.93, 9.32], [0.73, 11.74, 11.69], [13.27, 9.59, 10.94], [10.48, 12.63, 9.23], [5.64, 13.69, 2.09], [1.29, 11.4, 2.04], [2.98, 14.01, 12.37], [2.56, 13.82, 1.63], [9.61, 1.76, 3.89], [9.19, 2.88, 12.51], [1.49, 8.14, 13.46], [4.45, 1.51, 3.9], [7.72, 5.18, 12.03], [11.01, 11.77, 0.07], [5.75, 6.91, 1.66], [3.45, 3.58, 5.64], [13.3, 10.11, 14.25], [7.47, 2.64, 0.48]]}}, "density": {"method": "The volume that VASP's r²SCAN+rVV10 gave after the learned potential's quench.", "known_error": "It was about 4% under the measured density in 32 chalcogenide glasses and films.", "g_per_cm3": 4.85}, "thermal_conductivity": {"method": "Calculated by the harmonic theory of Allen and Feldman, in r²SCAN+rVV10 without spin, by our plane-wave PAW DFT code. That relaxed the cell's atoms again at its volume, to 0.003 eV/Å, and found its force constants by perturbation theory, at 300 eV and Γ. They were interpolated to 4×4×4 wavevectors. The long-ranged forces of the Born charges are left out in this cell, where the filled and empty levels at that k-point, which may be a defect's, lie within 0.5 eV, and the levels there are smeared by 0.05 eV. A mode's diffusivity sums its couplings to the others by the heat flux, and we gave that sum's delta function a Gaussian's standard deviation of 0.36 meV, which is four spacings of the lower half of the modes. The modes have Bose–Einstein statistics, and the structure is frozen at every temperature. Anharmonicity, the long free paths of sound waves, any electrons' heat and a film's interfaces are left out.", "known_error": "It usually reads low, and it failed its check on changes. For about 35 chalcogenide glasses and films at room temperature, it gave a median of about 0.75 of the measured value, and 0.6 to 1.15 for eight in ten. Most bulk selenides read about 0.7, as did Ge₂Sb₂Te₅, the best-measured film, while one laboratory's films and two Te-rich glasses mostly read high. It followed the changes among bulk Ge–Ga–Se glasses, but among like tellurides it did worse than assuming none. Other temperatures are unchecked, and many such glasses soften or crystallise below 600 K.", "at_300_k_w_per_m_k": 0.147, "along_x_y_and_z_at_300_k_w_per_m_k": [0.13, 0.138, 0.174], "by_temperature_w_per_m_k": {"100 K": 0.135, "150 K": 0.142, "200 K": 0.145, "250 K": 0.146, "300 K": 0.147, "400 K": 0.148, "500 K": 0.148, "600 K": 0.149}}, "run_times": ["r²SCAN+rVV10 relaxation, perturbation theory and Allen–Feldman sums in our DFT code (100 atoms): 833 s on 16 vCPUs (AMD EPYC)."]}